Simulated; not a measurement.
{"material": "amorphous SiO₂/largely crystalline HfO₂ with an oxide layer of 50% Ba and 50% Ga", "family": "dipole layers between amorphous silica and largely crystalline hafnia", "design": {"dopant": "Ga", "codopant": "Ba", "share": 50}, "added_cations_1e14_per_cm2": {"Ba": 3.63, "Ga": 3.63}, "method": "Learned potentials made this structure. NEP89 quenched the two films, and PET-MAD relaxed them, and then, with every mass set to 25 u, melted the middle of the stack at 5000 K, held it at 3200 K for 4.5 ps, cooled it to 1400 K in 9 ps and then to 100 K, and relaxed it. r²SCAN at 500 eV (PAW, Γ point, dipole correction) then relaxed it for up to 12 steps, towards 0.12 eV/Å. Atoms tagged 0 stayed where the potentials put them, and those tagged 2 moved as one body. The undoped stacks' and crystalline oxides' values were calculated beforehand in the DFT code, with the same PAW files. A threshold shift is the vacuum step of a blank, which is the same stack with a layer of HfO₂, less this stack's.", "check_against_measurements": "This method missed its check: for six elements, differences between mean shifts were 0.32 V off, where 0.25 was allowed and predicting no change gives 0.44. That supports a large change's direction, and not its size. The other quantities are unchecked. No measured shift was compared for Ba. No measured shift was compared for Ga.", "limits": "There is no silicon channel, gate metal or fixed charge, and the layer was put at the interface by hand. The potentials have no explicit long-range electrostatics. PET-MAD's energies favour large dipoles more than r²SCAN's do, so it probably exaggerates differences between layers. The slab's free faces can set its gap. The melt's height is fixed by an assumed volume for each oxide, which the added thickness mostly repeats.", "note": "This is one small glass. Its step scatters from glass to glass by 0.6 to 1.2 V, depending on the layer, so only the mean of many is a prediction. A state's shares are as the DFT code divides it among the atoms, and another division would give other shares.", "zero_of_the_shifts": "The blank only adds HfO₂ to HfO₂, which should shift nothing, yet its vacuum step lies 0.26 ± 0.05 V from that of the stack with no layer, for an unknown cause. So the zero of these shifts is unsure by about that much, and those from the blank were mostly more negative than the measured ones.", "threshold_shift_of_all_cells_V": {"mean": -0.695, "standard_error": 0.082, "cells": 128, "mean_from_the_stack_with_no_layer": -0.43}, "r2SCAN": {"vacuum_step_hafnia_less_silica_eV": -2.156, "slab_gap_eV": 3.134, "highest_filled_state_shares": {"Si": 0.05, "O": 0.94, "Hf": 0.0, "Ba": 0.01, "Ga": 0.0}, "lowest_empty_state_shares": {"Si": 0.0, "O": 0.43, "Hf": 0.56, "Ba": 0.01, "Ga": 0.0}, "threshold_shift_V": 0.134, "largest_force_left_eV_per_angstrom": 0.118, "dopants": {"Ba": {"effective_coordination_number": 5.55, "oxygen_bond_angstrom": 2.684, "share_of_its_oxygens_on_Si": 0.43, "share_of_its_oxygens_on_Hf": 0.57}, "Ga": {"effective_coordination_number": 4.41, "oxygen_bond_angstrom": 1.883, "share_of_its_oxygens_on_Si": 0.43, "share_of_its_oxygens_on_Hf": 0.57}}, "Si_O_Si_bridges": 42, "oxygens_on_one_Si": 13, "O_O_bonds": 0}, "structure_from_the_learned_potentials": {"cell_angstrom": [10.5, 10.5, 29.0], "elements": "Si O Si O Si O Si Si O O O Si O Si O O O Si O O O O Si O Si O O O O Si O O O O O O Si Si Si Si Si O O O O O Si O O O O O O O O O Si O O O Si Si O O O Si O Si O O Si Si O O Hf Hf O O Hf O Hf O O O O Hf Hf O Hf O Hf O O Hf O O O O O Hf O Hf O O O O Hf O O O O Hf O O Hf O O Hf Hf O O Hf O Hf Hf O Hf O O O Hf O O O Hf O O O O O O Hf Hf O Ba Ba Ga O O Ba O Ba O O Ga O O O O Ga O Ga", "tags": "010100001111110111111101100110010010111010000111100000100001010011010010121221122121122112221112211121211111221211112211122212121221221222121222111111111111111111", "positions_angstrom": [[3.743, 9.258, 7.178], [5.402, 3.321, 10.876], [0.996, 9.025, 6.336], [4.426, 9.442, 14.166], [5.669, 6.847, 7.344], [3.729, 0.395, 7.391], [1.188, 6.043, 6.017], [9.689, 3.949, 5.785], [1.057, 8.0, 10.32], [9.3, 2.699, 12.258], [7.447, 6.692, 13.081], [8.649, 0.371, 8.911], [2.844, 9.83, 11.96], [1.742, 4.518, 10.85], [6.398, 7.084, 8.769], [5.77, 8.458, 11.688], [1.423, 3.467, 12.0], [6.582, 7.081, 11.743], [2.988, 4.085, 9.894], [6.48, 0.815, 13.296], [5.634, 5.808, 11.437], [0.371, 4.766, 9.898], [3.985, 4.706, 6.138], [8.858, 4.847, 13.904], [9.394, 3.314, 13.797], [5.349, 4.508, 5.212], [6.988, 3.467, 7.046], [6.411, 4.241, 13.353], [8.202, 2.383, 14.604], [10.188, 5.199, 8.451], [9.614, 4.097, 7.412], [9.054, 0.684, 10.448], [8.946, 6.193, 8.735], [3.477, 3.138, 6.376], [2.039, 5.908, 11.698], [4.702, 2.614, 8.458], [5.313, 4.355, 12.14], [9.753, 1.192, 11.812], [4.12, 2.891, 9.969], [4.295, 1.884, 7.074], [7.206, 5.413, 14.185], [2.595, 9.152, 6.028], [4.532, 5.652, 7.388], [8.241, 4.316, 5.08], [0.747, 9.041, 7.947], [3.373, 1.656, 10.738], [2.316, 6.444, 13.244], [8.373, 9.152, 8.771], [0.856, 0.909, 11.884], [8.18, 1.117, 6.042], [0.695, 7.567, 5.669], [9.844, 1.242, 8.051], [0.072, 10.287, 5.848], [0.232, 5.026, 5.199], [1.78, 10.496, 9.641], [2.716, 5.594, 5.613], [6.854, 4.629, 5.894], [5.634, 1.477, 6.261], [7.288, 1.22, 8.452], [3.926, 4.084, 12.862], [9.772, 1.103, 6.4], [7.906, 0.814, 14.01], [5.046, 8.304, 6.841], [3.22, 8.6, 8.571], [7.842, 7.413, 10.725], [7.958, 7.533, 9.107], [6.85, 6.189, 6.404], [1.708, 8.91, 9.229], [0.929, 5.877, 7.628], [10.278, 2.436, 5.601], [2.252, 0.529, 11.056], [7.044, 1.832, 6.956], [4.512, 1.298, 20.35], [3.05, 3.044, 21.907], [3.654, 1.806, 17.245], [1.801, 6.535, 23.494], [5.904, 4.79, 23.918], [5.204, 6.66, 18.078], [6.533, 9.936, 20.059], [0.655, 4.786, 23.92], [1.802, 3.038, 23.494], [2.333, 2.284, 18.778], [8.3, 3.037, 21.908], [5.32, 3.022, 17.827], [7.281, 8.009, 20.1], [9.713, 8.286, 22.39], [7.052, 3.038, 23.494], [2.147, 5.247, 14.312], [1.358, 3.283, 20.189], [0.657, 8.286, 23.914], [4.464, 8.29, 22.389], [5.579, 10.039, 22.104], [7.09, 1.553, 20.031], [6.893, 2.9, 16.411], [5.614, 10.14, 18.324], [0.657, 1.288, 23.917], [8.298, 6.541, 21.907], [10.219, 1.732, 20.16], [2.416, 7.941, 19.022], [7.105, 9.735, 16.897], [3.098, 4.791, 23.866], [6.133, 6.278, 19.831], [0.327, 6.534, 22.104], [5.521, 1.36, 15.917], [4.842, 8.431, 20.185], [2.809, 2.964, 15.97], [8.812, 7.753, 18.72], [10.159, 8.224, 20.295], [0.329, 3.038, 22.104], [3.048, 10.037, 21.906], [0.012, 6.689, 18.263], [9.714, 4.786, 22.391], [1.97, 4.982, 19.527], [7.067, 4.286, 19.957], [8.577, 2.944, 19.683], [5.56, 8.619, 16.405], [8.349, 1.291, 23.865], [1.8, 10.036, 23.491], [1.122, 6.766, 19.878], [8.247, 2.618, 17.712], [3.086, 10.376, 17.328], [9.714, 1.288, 22.39], [5.906, 1.288, 23.919], [7.05, 6.539, 23.493], [5.495, 2.966, 19.854], [3.099, 8.288, 23.864], [4.115, 8.564, 17.981], [3.098, 1.29, 23.859], [7.654, 6.108, 18.432], [8.346, 4.789, 23.862], [4.464, 4.789, 22.39], [10.019, 4.416, 20.239], [8.349, 8.289, 23.866], [8.298, 10.04, 21.908], [2.349, 3.234, 13.824], [5.578, 3.038, 22.105], [3.049, 6.538, 21.907], [5.907, 8.291, 23.917], [7.282, 4.766, 15.846], [0.325, 10.037, 22.104], [3.276, 1.427, 13.848], [4.466, 1.288, 22.388], [7.052, 10.038, 23.495], [5.578, 6.54, 22.103], [1.543, 10.321, 19.635], [1.632, 9.909, 14.531], [4.913, 0.751, 14.226], [8.036, 7.945, 16.772], [0.326, 2.983, 14.43], [10.035, 6.887, 11.907], [1.26, 7.601, 13.621], [1.917, 5.476, 16.788], [8.063, 10.493, 15.372], [3.22, 7.645, 16.289], [4.198, 8.781, 12.422], [8.205, 9.795, 18.603], [6.0, 6.465, 15.038], [3.816, 7.128, 13.298], [9.131, 0.3, 13.055], [4.579, 7.736, 15.038], [4.659, 4.792, 20.328], [6.696, 6.526, 16.814]]}, "structure_after_r2SCAN": {"cell_angstrom": [10.5, 10.5, 29.0], "elements": "Si O Si O Si O Si Si O O O Si O Si O O O Si O O O O Si O Si O O O O Si O O O O O O Si Si Si Si Si O O O O O Si O O O O O O O O O Si O O O Si Si O O O Si O Si O O Si Si O O Hf Hf O O Hf O Hf O O O O Hf Hf O Hf O Hf O O Hf O O O O O Hf O Hf O O O O Hf O O O O Hf O O Hf O O Hf Hf O O Hf O Hf Hf O Hf O O O Hf O O O Hf O O O O O O Hf Hf O Ba Ba Ga O O Ba O Ba O O Ga O O O O Ga O Ga", "tags": "010100001111110111111101100110010010111010000111100000100001010011010010121221122121122112221112211121211111221211112211122212121221221222121222111111111111111111", "positions_angstrom": [[3.743, 9.258, 7.178], [5.44, 3.358, 10.857], [0.996, 9.025, 6.336], [4.467, 9.464, 14.139], [5.669, 6.847, 7.344], [3.729, 0.395, 7.391], [1.188, 6.043, 6.017], [9.689, 3.949, 5.785], [1.078, 8.067, 10.342], [9.368, 2.71, 12.196], [7.518, 6.721, 13.071], [8.65, 0.365, 8.899], [2.923, 9.86, 11.906], [1.787, 4.56, 10.822], [6.398, 7.084, 8.769], [5.839, 8.491, 11.71], [1.492, 3.5, 11.973], [6.644, 7.115, 11.739], [3.031, 4.126, 9.868], [6.583, 0.784, 13.274], [5.696, 5.847, 11.424], [0.397, 4.788, 9.893], [3.985, 4.706, 6.138], [8.945, 4.86, 13.829], [9.483, 3.327, 13.731], [5.349, 4.508, 5.212], [6.988, 3.467, 7.046], [6.495, 4.255, 13.31], [8.289, 2.405, 14.542], [10.188, 5.199, 8.451], [9.614, 4.097, 7.412], [9.088, 0.66, 10.433], [8.946, 6.193, 8.735], [3.477, 3.138, 6.376], [2.104, 5.938, 11.678], [4.702, 2.614, 8.458], [5.381, 4.393, 12.116], [9.82, 1.199, 11.765], [4.152, 2.93, 9.959], [4.295, 1.884, 7.074], [7.298, 5.418, 14.142], [2.595, 9.152, 6.028], [4.532, 5.652, 7.388], [8.241, 4.316, 5.08], [0.747, 9.041, 7.947], [3.419, 1.696, 10.726], [2.383, 6.47, 13.226], [8.368, 9.154, 8.742], [0.922, 0.928, 11.84], [8.18, 1.117, 6.042], [0.695, 7.567, 5.669], [9.844, 1.242, 8.051], [0.072, 10.287, 5.848], [0.232, 5.026, 5.199], [1.828, 10.532, 9.596], [2.716, 5.594, 5.613], [6.854, 4.629, 5.894], [5.634, 1.477, 6.261], [7.288, 1.22, 8.452], [4.004, 4.144, 12.864], [9.772, 1.103, 6.4], [8.01, 0.828, 13.976], [5.046, 8.304, 6.841], [3.22, 8.6, 8.571], [7.885, 7.436, 10.71], [7.962, 7.536, 9.092], [6.85, 6.189, 6.404], [1.722, 8.94, 9.222], [0.929, 5.877, 7.628], [10.278, 2.436, 5.601], [2.313, 0.556, 11.012], [7.044, 1.832, 6.956], [4.705, 1.311, 20.304], [3.256, 3.049, 21.865], [3.828, 1.831, 17.191], [2.008, 6.541, 23.451], [6.111, 4.795, 23.875], [5.441, 6.698, 18.049], [6.761, 9.925, 20.03], [0.861, 4.792, 23.877], [2.008, 3.043, 23.451], [2.499, 2.322, 18.726], [8.506, 3.042, 21.865], [5.48, 3.035, 17.793], [7.518, 8.0, 20.06], [9.92, 8.291, 22.347], [7.258, 3.043, 23.452], [2.176, 5.274, 14.292], [1.569, 3.3, 20.157], [0.863, 8.292, 23.871], [4.67, 8.295, 22.347], [5.785, 10.045, 22.061], [7.301, 1.548, 20.001], [7.045, 2.897, 16.364], [5.833, 10.13, 18.306], [0.863, 1.294, 23.874], [8.505, 6.546, 21.864], [10.409, 1.735, 20.143], [2.626, 7.986, 19.037], [7.28, 9.725, 16.855], [3.304, 4.797, 23.823], [6.362, 6.282, 19.792], [0.534, 6.54, 22.061], [5.637, 1.383, 15.87], [5.076, 8.427, 20.168], [2.96, 2.991, 15.94], [9.023, 7.752, 18.659], [10.359, 8.228, 20.262], [0.536, 3.044, 22.061], [3.254, 10.042, 21.863], [0.254, 6.741, 18.209], [9.92, 4.791, 22.348], [2.169, 5.006, 19.54], [7.28, 4.278, 19.904], [8.776, 2.94, 19.628], [5.705, 8.683, 16.329], [8.555, 1.297, 23.823], [2.007, 10.042, 23.448], [1.327, 6.8, 19.849], [8.409, 2.62, 17.654], [3.272, 10.4, 17.337], [9.921, 1.294, 22.347], [6.112, 1.293, 23.876], [7.256, 6.544, 23.45], [5.702, 2.964, 19.816], [3.305, 8.293, 23.822], [4.304, 8.592, 17.957], [3.304, 1.295, 23.816], [7.887, 6.096, 18.393], [8.552, 4.794, 23.82], [4.67, 4.795, 22.348], [10.214, 4.417, 20.196], [8.556, 8.294, 23.823], [8.504, 10.045, 21.866], [2.428, 3.266, 13.787], [5.784, 3.044, 22.062], [3.255, 6.544, 21.864], [6.113, 8.296, 23.874], [7.43, 4.758, 15.797], [0.532, 10.042, 22.061], [3.371, 1.458, 13.809], [4.672, 1.293, 22.345], [7.258, 10.044, 23.452], [5.784, 6.546, 22.06], [1.666, 10.345, 19.546], [1.686, 9.961, 14.462], [5.004, 0.757, 14.186], [8.195, 7.93, 16.708], [0.402, 2.974, 14.386], [10.085, 6.904, 11.904], [1.353, 7.653, 13.58], [2.18, 5.452, 16.808], [8.213, 10.55, 15.36], [3.395, 7.64, 16.313], [4.245, 8.79, 12.405], [8.431, 9.782, 18.542], [6.1, 6.448, 15.031], [3.894, 7.133, 13.292], [9.235, 0.314, 13.029], [4.705, 7.759, 15.012], [4.88, 4.797, 20.288], [6.889, 6.504, 16.774]]}, "run_times": ["melt and quench of 2 cells with the learned potential PET-MAD, 64 runs (162 atoms): 2,363 to 5,085 s each on 4 vCPUs (AMD EPYC, Intel Xeon).", "r²SCAN relaxation, 128 runs (162 atoms): 105 to 721 s each on 16 vCPUs (AMD EPYC, Intel Xeon).", "HSE06 single point, 4 runs (162 atoms): 420 to 1,134 s each on 16 vCPUs (AMD EPYC, Intel Xeon)."]}